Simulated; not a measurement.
{"formula": "RuP3O9", "space_group": "P-1", "property": "surface energy and band edges", "of": {"face": "(0 1 -1)", "termination": "O, with P at 0.88 Å beneath it as cut"}, "method": {"name": "r²SCAN on a slab, with HSE06 for the band edges that are marked so", "program": "our DFT code", "known_error": "Magnets with a gap are untested, and on ten faces of other crystals ionisation energies were on average 0.8 eV too low in r²SCAN and 0.4 eV off in HSE06, and up to 1.7 and 1.1 too low."}, "notes": ["The cut parts groups that share a corner in the crystal, and leaves the bridging O on only one of them. Such a face may bond again in a way that wasn't found, and lie much lower.", "The slab was started in the crystal's magnetic order, and no other was tried at the face.", "The band edges are the crystal's own, and leave out the face's states in the gap.", "The moments are sizes, for each element's outermost atoms, however deep those lie. Each is within a sphere whose radius is about 0.4 of its atom's shortest bond, so a change in that bond at the face changes the value by that alone.", "The cut breaks 3.4 P–O (1.58 Å) bonds per nm², for the two new faces together.", "The slab's atoms weren't shaken in DFT, so any distortion that orders the orbitals at the face may have been missed. In our tests with a U on six faces whose ions have a choice of orbitals, shaking lowered two surface energies, by 12 and 23%.", "The slab is bare and stoichiometric. A learned potential (PET-OMat) chose its cut and starting positions, from which r²SCAN relaxed it, with its middle held. A reconstruction may have been missed.", "The remaining notes are on the crystal's structure and ground state.", "r²SCAN can choose the wrong magnetic order, or give one to a crystal that really has none."], "caution": "Some of these results are doubtful; see the notes after them.", "values": {"surface_energy_J_per_m2": 0.81, "ionisation_energy_eV": 7.37, "electron_affinity_eV": 6.52, "ionisation_energy_hse06_eV": 8.7, "electron_affinity_hse06_eV": 6.13, "gap_at_face_eV": 0.18, "empty_surface_states_below_conduction_bottom_eV": 0.67, "tensile_surface_stress_averaged_over_directions_N_per_m": 0.5, "outer_atoms_move_out_from_slab_middle_A": {"O": 0.08}, "moment_within_spheres_of_topmost_atoms_μB": {"Ru": 1.04}, "their_moment_within_spheres_in_the_crystal_μB": {"Ru": 0.64}}, "structure": {"cell": {"a": 5.049, "b": 7.046, "c": 10.404, "alpha": 98.75, "beta": 92.12, "gamma": 91.81}, "sites": [["Ru", "1a", 0, 0, 0], ["Ru", "1g", 0, 0.5, 0.5], ["P", "2i", 0.2417, 0.3059, 0.2316], ["P", "2i", 0.473, 0.0498, 0.8214], ["P", "2i", 0.4982, 0.3372, 0.642], ["O", "2i", 0.0915, 0.2943, 0.3519], ["O", "2i", 0.0887, 0.2635, 0.1038], ["O", "2i", 0.1837, 0.077, 0.8447], ["O", "2i", 0.2048, 0.363, 0.6274], ["O", "2i", 0.3343, 0.8767, 0.0693], ["O", "2i", 0.339, 0.6623, 0.4744], ["O", "2i", 0.383, 0.5112, 0.2371], ["O", "2i", 0.4608, 0.859, 0.3052], ["O", "2i", 0.4888, 0.1709, 0.2319]], "relaxed_in": "r²SCAN", "starting_structure": "a calculated one from the Materials Project", "slab": {"atoms": 78, "thickness_A": 18.7, "surface_cell": {"a": 5.05, "b": 11.64, "gamma": 87.0}}}, "ground_state": {"method": "r²SCAN", "program": "our DFT code", "energy_above_hull_meV_per_atom": 0, "magnetic_order": "ferrimagnetic"}, "notes_on_the_results": {"notes": ["Another cut of this face, which the learned potential puts about as low or lower, wasn't calculated to the end or failed a check.", "The remaining notes are on the crystal's structure and ground state.", "Only estimates put some other structures of this formula higher, so one may still be lower. They rest on stored DFT results in VASP's r²SCAN and VASP's r²SCAN+rVV10, shifted by a fit to the scale of our DFT code's r²SCAN. Only the shift depends on structures that a learned potential relaxed.", "Its opposed Ru moments are equal, as in an antiferromagnet, and it counts as ferrimagnetic only because no symmetry relates their sites.", "Without a U, the gap in r²SCAN of a compound with moments on an open d shell can be several times too narrow.", "The ground state leaves out spin–orbit coupling, which is strong on Ru, and can change or remove the moments, and with them the order and any gap."]}, "run_times": {"this_property": ["The learned potential PET-OMat, first guess at the structure, which DFT may not use (26 atoms): 13 s on 4 vCPUs (AMD EPYC).", "The learned potential PET-OMat, screening and relaxations of candidate slabs, 4 runs: from 2.0 min (at most 96 atoms, 1 face) to 11 min (at most 96 atoms, 14 faces) on 16 vCPUs (AMD EPYC), summing to 24 min.", "Our DFT code, r²SCAN relaxation in a fixed cell, 12 runs (spin-polarised, cell with vacuum): from 76 s (52 atoms, 10 k-points, 7 steps) to 9.1 min (78 atoms, 32 k-points, 9 steps) on 16 vCPUs (AMD EPYC), summing to 55 min.", "Our DFT code, r²SCAN single point, 22 runs (spin-polarised): from 21 s (26 atoms, 84 k-points) to 15 min (78 atoms, 66 k-points, cell with vacuum) on 16 vCPUs (AMD EPYC), summing to 83 min.", "Our DFT code, r²SCAN single point with band energies, 5 runs (spin-polarised): from 10 s (26 atoms, 24 k-points, bands at 1 k-point) to 4.8 min (104 atoms, 12 k-points, bands at 17 k-points, cell with vacuum) on 16 vCPUs (AMD EPYC), summing to 12 min.", "Our DFT code, HSE06 single point with band energies (26 atoms, 24 k-points, bands at 5 k-points, spin-polarised): 83 s on 16 vCPUs (AMD EPYC).", "Our DFT code, HSE06 single point, 4 runs (spin-polarised, cell with vacuum): from 3.8 min (52 atoms, 8 k-points) to 12 min (78 atoms, 6 k-points) on 16 vCPUs (AMD EPYC), summing to 29 min.", "Together these used 55 vCPU-hours.", "These runs were for 5 cuts of its faces together."]}}